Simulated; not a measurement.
{"formula": "CaHfGeO5", "space_group": "C2/c", "property": "band gap under pressure", "method": {"name": "r²SCAN, from cells of slightly less and more volume with the shape and atoms relaxed, at 0 K", "program": "dft", "known_error": "In our tests of r²SCAN on nine mostly stiff crystals without moments, the gap's dE/d ln V was on average 1.0 eV from the measured one and its dE/dP 7 meV per GPa, though a soft crystal's error per GPa can be many times that."}, "notes": ["The slopes leave out spin–orbit coupling, which can change them.", "The remaining notes are on the crystal's structure and ground state.", "The gap in r²SCAN is typically 20 to 30% too narrow, by our tests."], "caution": "Some of these results are doubtful; see the notes after them.", "values": {"gap_slope_with_pressure_meV_per_GPa": 33.3, "gap_slope_with_log_volume_eV": -3.39, "least_direct_gap_slope_with_log_volume_eV": -3.39, "hydrostatic_bulk_modulus_GPa": 102}, "structure": {"cell": {"a": 6.829, "b": 9.104, "c": 7.44, "beta": 113.41}, "sites": [["Ca", "4e", 0, 0.3295, 0.25], ["Hf", "4a", 0, 0, 0], ["Ge", "4e", 0, 0.6788, 0.25], ["O", "4e", 0, 0.0838, 0.25], ["O", "8f", 0.1112, 0.2104, 0.6212], ["O", "8f", 0.1796, 0.4425, 0.9179]], "relaxed_in": "r²SCAN", "starting_structure": "a calculated one from the Alexandria database"}, "ground_state": {"method": "r²SCAN", "program": "dft", "energy_above_hull_meV_per_atom": 0, "band_gap_eV": 4.52, "band_gap_with_spin_orbit_eV": 4.51, "magnetic_order": "none"}, "notes_on_the_results": {"notes": ["With 2% less and more volume (steps of 0.02 in ln V), and the shape and atoms relaxed, the pressure changes by +2.14 and −1.93 GPa, which is a bulk modulus of 102 GPa. Each 1% of volume changes a by 0.57%, b by 0.14% and c by 0.42%, and the angles too.", "The r²SCAN gap changes by +67 meV when squeezed and by −69 meV when stretched, so dE/d ln V is −3.39 eV and dE/dP is 33.3 meV per GPa.", "The gap stays direct, so the least direct gap has nearly the same slope.", "Its elastic constants didn't settle whether the structure is mechanically stable, and these results are for it with its symmetry kept."]}, "run_times": {"this_property": ["r²SCAN relaxation in a fixed cell, 9 runs (16 atoms, 192 k-points): from 15 s (2 steps) to 30 s (5 steps) on 16 vCPUs (AMD EPYC), summing to 3.3 min.", "r²SCAN single point with band energies, 3 runs (16 atoms, 45 k-points, bands at 58 k-points): 9 s each on 16 vCPUs (AMD EPYC), summing to 27 s.", "Together these used 60 vCPU-minutes."]}}